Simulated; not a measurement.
{"formula": "Ca6Ge2NF", "space_group": "Fm-3m", "property": "dielectric response", "method": {"name": "r²SCAN perturbation theory, at 0 K", "program": "dft", "known_error": "In our tests against measurements, in r²SCAN, electronic permittivities of main-group and closed-shell compounds were typically 4% too high (65 crystals)."}, "notes": ["In our tests on crystals that have gaps under 1.5 eV and no Pb or Bi, the electronic permittivity was up to 40% off.", "The indices and the reflectance, at normal incidence, hold well below the gap and above the vibrations, and the polarisability is by Clausius and Mossotti's relation.", "Tensors have x along a and y in the plane of a and b, and a Born tensor is that of the atom at its site's listed position, with a row for each direction of the field.", "The listed frequencies are harmonic, at Γ and transverse, with each degenerate set given once, and a negative one is imaginary. Stability away from Γ wasn't calculated."], "caution": "Some of these results are doubtful; see the notes after them.", "values": {"static_permittivity": null, "electronic_permittivity": 13.7, "ionic_permittivity": null, "refractive_index": 3.7, "principal_refractive_indices": [3.696, 3.696, 3.696], "birefringence": 0.0, "reflectance_below_the_gap": 0.33, "electronic_polarisability_Å3_per_formula_unit": 42.0, "static_permittivity_tensor": null, "electronic_permittivity_tensor": [[13.7, 0, 0], [0, 13.7, 0], [0, 0, 13.7]], "born_charges_e": [{"site": "Ca", "mean": 2.25, "tensor": [[1.61, 0, 0], [0, 2.57, 0], [0, 0, 2.57]]}, {"site": "Ge", "mean": -3.71}, {"site": "N", "mean": -3.63}, {"site": "F", "mean": -2.45}], "infrared_active_frequencies_cm-1": [104, 236, 267, 471], "permittivity_that_each_adds": null, "other_optical_frequencies_cm-1": [-60, 111, 123, 207, 222, 365], "highest_polar_longitudinal_frequency_cm-1": 491}, "structure": {"cell": {"a": 9.545}, "sites": [["Ca", "24e", 0.2424, 0, 0], ["Ge", "8c", 0.25, 0.25, 0.25], ["N", "4a", 0, 0, 0], ["F", "4b", 0.5, 0.5, 0.5]], "relaxed_in": "r²SCAN", "starting_structure": "a calculated one from the Alexandria database"}, "ground_state": {"method": "r²SCAN", "program": "dft", "energy_above_hull_meV_per_atom": 0, "magnetic_order": "none"}, "notes_on_the_results": {"notes": ["The least direct gap is only 0.44 eV in r²SCAN, whose gaps are usually too narrow, so the electronic permittivity and the figures that grow with it may be too large. In our tests r²SCAN's ε∞ was 7% above measurement in GaAs, but 29% in Cu₂O, whose band edge has d states.", "The static permittivity is too unsure to count as a result. A vibration at Γ is imaginary, at 60i cm⁻¹, so in r²SCAN the crystal would distort, unless zero-point motion or heat holds it. The ions' response holds only at a minimum. Moving the atoms along the vibration at 60i cm⁻¹ would lower the space group to I4/m, R-3 or C2/m, or further, depending on how its components are combined. As calculated, the static permittivity would be 34.5.", "The lowest optical vibration's kinetic energy is 100% Ca, and the highest one's 92% N.", "The structure's symmetry forbids piezoelectricity.", "The remaining notes are on the crystal's structure and ground state.", "In r²SCAN, a gap as narrow as this crystal's is often half the real one, or less."]}, "run_times": {"this_property": ["r²SCAN DFPT Γ-point phonons, permittivity and Born charges with their ground state (10 atoms, 6×6×6 k-mesh, 13×13×13 k-mesh for the density and further k-points of its own for the field's response): 1.9 min on 16 vCPUs (AMD EPYC)."]}}